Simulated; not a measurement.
{"formula": "K2TlTiBr6", "space_group": "P-1", "property": "effective masses", "method": {"name": "r²SCAN+U+rVV10 without spin–orbit coupling or phonons, as the bare bands' conductivity masses, averaged over each edge's carriers at 300 K", "program": "The DFT code and BoltzTraP2 26.3.1"}, "notes": ["A carrier's mass is the harmonic mean over directions.", "The distance to the next band is the least at one k-point, among the states within 0.1 eV of the edge.", "A density-of-states mass is that of one band with both spins which would hold as many carriers.", "The moments are held in their order, which a real crystal may have lost at 300 K. Another order, even of nearly the same energy, can halve or double a heavy mass.", "These masses can depend strongly on the U, and with the same U two codes differed by a quarter in one of our tests. Real carriers in such a crystal may hop as small polarons, which are left out.", "Coordinates of k are in the reciprocal axes of the conventional cell.", "The remaining notes are on the crystal's structure and ground state.", "In our tests on five chlorides and bromides, the gap in r²SCAN with a U was up to 1.5 eV too narrow.", "r²SCAN+U+rVV10 can choose the wrong magnetic order, or give one to a crystal that really has none.", "A U can give moments to a compound with one d electron that really has none, as it does the metal SrVO₃, and VO₂, whose ions really pair.", "With a U, an order of the d orbitals can distort a crystal far more than it really does."], "caution": "Some of these results are doubtful; see the notes after them.", "values": {"electron_mass_mₑ": 3.2, "electron_masses_by_direction_mₑ": {"at 11° from a": 2.0, "at 7° from [1−1−1]": 3.6, "at 12° from [01−1]": 6.5}, "electron_density_of_states_mass_mₑ": 1.8, "effective_density_of_conduction_states_at_300_K_per_cm3": 5.9e+19, "conduction_bottom_at": "zone-boundary point k = (0, 0, 0.5)", "distance_to_the_next_conduction_band_of_its_spin_eV": 0.08, "distance_to_the_conduction_bottom_of_the_other_spin_eV": 0.66, "hole_mass_mₑ": 5.3, "hole_masses_by_direction_mₑ": {"at 4° from [10−1]": 3.2, "at 17° from [011]": 5.7, "at 14° from [1−11]": 14}, "hole_density_of_states_mass_mₑ": 3.0, "effective_density_of_valence_states_at_300_K_per_cm3": 1.3e+20, "valence_top_at": "zone-boundary point k = (0, 0.5, 0.5)", "distance_to_the_next_valence_band_of_its_spin_eV": 0.57, "distance_to_the_valence_top_of_the_other_spin_eV": 0.68}, "structure": {"cell": {"a": 7.445, "b": 7.66, "c": 7.671, "alpha": 64.61, "beta": 64.69, "gamma": 64.33}, "sites": [["K", "2i", 0.2675, 0.2749, 0.2605], ["Tl", "1a", 0, 0, 0], ["Ti", "1h", 0.5, 0.5, 0.5], ["Br", "2i", 0.1726, 0.6928, 0.376], ["Br", "2i", 0.2899, 0.6234, 0.8228], ["Br", "2i", 0.3839, 0.1752, 0.6933]], "relaxed_in": "r²SCAN+U+rVV10 (U = 1.4 eV on Ti)", "starting_structure": "a calculated one from the Alexandria database"}, "ground_state": {"method": "r²SCAN+U+rVV10", "program": "dft", "energy_above_hull_meV_per_atom": 29, "magnetic_order": "ferromagnetic", "kind_of_order_is_decided_in_this_method": false}, "notes_on_the_results": {"notes": ["The remaining notes are on the crystal's structure and ground state.", "The crystal's relaxation moved far from the starting structure.", "The crystal's relaxation began in space group R3 with 10 atoms in the primitive cell, and didn't keep that symmetry.", "The magnetic order is undecided, since the lowest states are too close to rank with confidence. The spins lie 7.4 Å or more apart and hardly couple, so they would be paramagnetic at all but the lowest temperatures.", "The gap depends on the order: in r²SCAN+U+rVV10 and on the same k-points, another state, with opposed spins and no net moment, has a gap that is 0.16 eV wider."], "on_the_method": {"known_error": "We have no test on magnets or on bands as narrow as its electrons' and holes', whose masses depend strongly on the functional and the U, and whose real carriers often hop as small polarons."}}, "run_times": {"this_property": ["r²SCAN+U+rVV10 single point with band energies, 5 runs (10 atoms, 144 k-points, spin-polarised): from 13 s (bands at 76 k-points) to 71 s (bands at 320 k-points) on 16 vCPUs, summing to 3.0 min.", "BoltzTraP2, band interpolation and Boltzmann transport (10 atoms, 3 bands, 432 irreducible k-points): 4 s on 4 vCPUs (AMD EPYC).", "Together these used 49 vCPU-minutes."]}}